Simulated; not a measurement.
{"formula": "Ca3BiN", "space_group": "Pm-3m", "property": "point defect", "of": {"defect": "La on Ca's site"}, "method": {"name": "r²SCAN supercell at one k-point, searched from several starting structures in PBEsol, corrected for its size, and set against HSE06's band edges", "program": "VASP 6.6.1, with our DFT code for the band edges and the permittivity, and pydefect 0.10.1 for the correction", "known_error": "Twenty donors' levels were 0.15 eV from measured ones on average, but the seven deeper than 0.1 eV were 0.4 off and the worst 1.4; formation energies were 0.5 eV off for Schottky and Frenkel pairs, nearly all in halides, and a like calculation of neutral oxygen vacancies was 0.8 eV off."}, "notes": ["Charges from +1 to −1 were calculated, in a supercell of 50 atoms whose images lie 10.9 Å apart. There, at one mean-value k-point, away from Γ, VASP relaxed nine defect structures with PBEsol, and then, with r²SCAN, the best at each charge that the defect held. A relaxation stops, often at its first step in the second functional, once it is predicted to gain under 4 meV more in the first or 8 meV in the second, and that gain is counted. One that runs out of steps may have up to 50 meV left. The size correction (after Kumagai and Oba) uses a static permittivity of 24.", "Only the nearest neighbours are listed, so longer bonds may be left out.", "The remaining notes are on the crystal's structure and ground state.", "The ground state's two gaps alone don't show whether spin–orbit coupling has inverted the bands.", "Without spin–orbit coupling, the gap in r²SCAN of a compound of Pb, Bi or Po can be far wider than the real one, as it is in PbTe and Bi₂Te₃.", "With spin–orbit coupling a gap in r²SCAN is usually too narrow, unless the bands are inverted, so it needn't be nearer the real one than the gap without."], "caution": "Some of these results are doubtful; see the notes after them.", "structure": {"cell": {"a": 4.885}, "sites": [["Ca", "3c", 0, 0.5, 0.5], ["Bi", "1a", 0, 0, 0], ["N", "1b", 0.5, 0.5, 0.5]], "relaxed_in": "r²SCAN", "starting_structure": "a measured one from the Crystallography Open Database"}, "values": {"host_band_gap_eV": 1.05, "stable_charges": [1, 0], "transition_levels": [{"charges": "+1/0", "above_valence_band_eV": 1.04, "below_conduction_band_eV": 0.01, "kind": "shallow donor"}], "formation_energy_with_fermi_level_at_valence_band_top_eV": {"+1": -0.9, "0": 0.15}, "formation_energy_with_fermi_level_in_mid_gap_eV": -0.37, "growth_for_these_energies": {"favours_the_defect": "most", "chemical_potentials_from_elements_at_0_K_eV": {"La": 0.0, "Ca": -0.04}, "in_equilibrium_with": ["elemental La", "solid La₂BiN from the Materials Project"]}}, "ground_state": {"method": "r²SCAN", "program": "our DFT code", "energy_above_hull_meV_per_atom": 0, "magnetic_order": "none"}, "notes_on_the_results": {"notes": ["Aligned by the mean electrostatic potential, HSE06's valence-band top lies 0.25 eV below r²SCAN's, and its conduction-band bottom 0.10 eV above r²SCAN's, whose gap is 0.70 eV with the supercell's settings. These values leave out spin–orbit coupling, which narrows the ground state's gap by 0.34 eV. Unless it is said below, a deep level stays put while those edges move, so its depth changes by that edge's shift.", "The level (+1/0) is shallow: no deeper state of its electron was found by a search that began in PBEsol, and a hydrogen-like model with a calculated band mass of 0.32 free-electron masses binds it by under 0.01 eV.", "At a charge of +1, it has 2 N at 2.40 Å and 4 Bi at 3.46 Å, where Ca had 2 N at 2.44 Å and 4 Bi at 3.45 Å.", "Where La has a partly filled d or f shell, its levels are less sure, since r²SCAN misplaces such a shell. At a charge of −1 the extra electrons spread widely from each of the search's usual starting structures that settled in PBEsol, whose conduction band lies too low. So three distorted starting structures were relaxed again at a k-point where that band lies 0.39 eV higher. None gave a settled structure with those electrons localised in the gap. A DX centre isn't ruled out.", "With the Fermi level at the valence-band top, the formation energy is 1.77 eV at a charge of −1. By these runs that charge is never stable, and in a larger cell the defect may not keep it.", "N₂ is taken as no richer than at 1000 K and 1 bar, and all else is at 0 K. With the Fermi level less than 0.90 eV above the valence-band top its energy is below zero, so it would form until it had pushed the Fermi level back."]}, "run_times": {"this_property": ["Our DFT code, HSE06 single point (5 atoms, 128 k-points): 8 s on 16 vCPUs (AMD EPYC).", "Our DFT code, r²SCAN single point with band energies (5 atoms, 256 k-points, bands at 4 k-points): 8 s on 4 vCPUs (Intel Xeon).", "Our DFT code, r²SCAN DFPT Γ-point phonons, permittivity and Born charges with their ground state (5 atoms, 500 k-points, 2,916-point k-mesh for the density and further k-points of its own for the field's response): 59 s on 4 vCPUs (AMD EPYC 9R45).", "pydefect, finite-size charge corrections, 9 runs: 2 s each on 4 vCPUs, summing to 18 s.", "Its runs, timed or not, include those on the perfect crystal, and any on an element, but not those behind its hull of competing phases."]}}